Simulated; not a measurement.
{"formula": "NiCrTiS4", "space_group": "Imma", "property": "lattice thermal conductivity", "of": {"temperature_K": 600}, "method": {"name": "the phonons' Boltzmann equation with three-phonon, four-phonon and isotope scattering but none by electrons or spins, and wave-like tunnelling between branches, on forces from r²SCAN", "program": "The DFT code, phono3py 4.13 and FourPhonon 1.3, with our own scripts for the force constants", "known_error": "In our test on six metals, against the lattice's part in published calculations that have the electrons' scattering, three came within 15% and three were about 2 to 4 times too high, and four carbides and nitrides that we checked for their high values were 4 to 9 times too high."}, "notes": ["The crystal is taken as perfectly ordered, and any mixing of its elements on one kind of site, as in a solid solution, would usually lower the conductivity, and greatly if their masses differ widely.", "The conductivity is a mean over directions, for the perfect lattice as it is at 0 K, whether or not that survives to this temperature.", "The force constants were fitted to the forces in 100 randomly displaced supercells, without the long-range forces of Born charges, which need a gap.", "The forces are those of the ferrimagnetic state that was calculated, at 0 K. Heat that the spins carry is left out, and so is their scattering of phonons. That scattering would lower the lattice's part, above all where the spins are disordered.", "In r²SCAN the crystal has no gap, or one of under 0.1 eV. Heat that electrons carry, which is most of a good metal's, is left out, and so is their scattering of phonons. In our test, InAs, InSb and black phosphorus, whose calculated gaps are under 0.1 eV, came within 13% of their measured conductivities. Cu, TiC and θ-TaN came within 15% of the lattice's part in published calculations that have that scattering, but W was 4 times as high. Al was about 2 to 3.5 times as high as published even without it. TiN, HfN, TaC and NbC, which were checked for their high values, were 4 to 9 times as high as published lattice parts.", "The strongest bonds set the cubic forces' share, which says little of a loosely held atom.", "The carriers' medians are weighted by the heat that each mode carries, and that of the free path needn't be the product of the other two. These medians follow whichever modes still carry the heat, so more scattering can raise them.", "Branches are counted from the lowest at each wavevector.", "The phonons' mesh has 490 wavevectors, and a listed mode's share of the heat is that of all its equivalent wavevectors together. The modes nearest Γ also stand for the longer waves that the mesh misses, so their shares, and those of the lowest frequencies, depend on the mesh.", "Tunnelling between branches is in the conductivity, and is left out of the shares of the heat and of the medians.", "An element's sites are numbered in the order in which the structure lists them.", "The heat capacity and the diffusivity too are the vibrations' alone.", "The supercells' electrons are smeared by 0.2 eV, which weakens any anomaly that comes from the Fermi surface.", "Wavevectors q are in the reciprocal axes of the conventional cell.", "The remaining notes are on the crystal's structure and ground state.", "Without a U, r²SCAN can turn an insulating sulfide or selenide with moments into a metal, as r²SCAN did GaV₄S₈ in our tests, though most such metals had no gap in HSE06 either.", "r²SCAN can give a metal moments that are too large, or that the real one lacks, and can choose the wrong order."], "caution": "Some of these results are doubtful; see the notes after them.", "values": {"conductivity_W_per_m_K": 3.1, "conductivity_by_axis_W_per_m_K": {"a": 3.0, "b": 3.8, "c": 2.7}, "isotopically_pure_conductivity_W_per_m_K": 3.1, "conductivity_in_100_nm_grains_W_per_m_K": 2.2, "conductivity_by_axis_within_one_100_nm_grain_W_per_m_K": {"a": 2.2, "b": 2.6, "c": 1.8}, "frequency_below_which_heat_is_carried_in_100_nm_grains_cm-1": {"50%": 65, "90%": 179}, "percent_of_heat_by_the_lowest_three_branches_in_100_nm_grains": 71, "lattice_thermal_diffusivity_mm2_per_s": 1.3, "isochoric_heat_capacity_MJ_per_m3_K": 2.35, "heat_carriers": {"median_free_path_nm": 32, "median_speed_km_per_s": 3.1, "median_lifetime_ps": 9.4, "percent_of_heat_capacity_that_carries_half_the_heat": 0.42}, "frequency_below_which_heat_is_carried_cm-1": {"50%": 52, "90%": 152}, "percent_of_heat_by_frequency_cm-1": {"0 to 25": 15, "25 to 50": 32, "50 to 75": 26, "75 to 100": 8, "100 to 125": 4, "125 to 150": 4, "150 to 175": 3, "175 to 200": 2, "200 to 225": 3, "over 225": 2}, "percent_of_heat_by_branch": {"1": 28, "2": 29, "3": 23, "4": 2, "5": 1, "6": 1, "7 to 42": 16}, "modes_that_carry_the_most_heat": [{"branch": 3, "at": "q = (0, 1/7, 0)", "equivalent_wavevectors": 2, "frequency_cm-1": 42, "speed_km_per_s": 6.1, "lifetime_ps": 26, "percent_of_heat": 4.4}, {"branch": 1, "at": "q = (0, 1/7, 0)", "equivalent_wavevectors": 2, "frequency_cm-1": 23, "speed_km_per_s": 3.4, "lifetime_ps": 69, "percent_of_heat": 3.6}, {"branch": 2, "at": "q = (0, 0, 1/5)", "equivalent_wavevectors": 2, "frequency_cm-1": 24, "speed_km_per_s": 3.3, "lifetime_ps": 67, "percent_of_heat": 3.6}, {"branch": 3, "at": "q = (0, 1/7, 1/5)", "equivalent_wavevectors": 4, "frequency_cm-1": 58, "speed_km_per_s": 5.9, "lifetime_ps": 12, "percent_of_heat": 3.2}, {"branch": 3, "at": "q = (0, 0, 1/5)", "equivalent_wavevectors": 2, "frequency_cm-1": 37, "speed_km_per_s": 5.2, "lifetime_ps": 23, "percent_of_heat": 3.0}, {"branch": 3, "at": "q = (1/7, 0, 1/5)", "equivalent_wavevectors": 4, "frequency_cm-1": 55, "speed_km_per_s": 5.4, "lifetime_ps": 11, "percent_of_heat": 2.7}, {"branch": 1, "at": "q = (0, 0, 1/5)", "equivalent_wavevectors": 2, "frequency_cm-1": 22, "speed_km_per_s": 3.1, "lifetime_ps": 53, "percent_of_heat": 2.4}, {"branch": 3, "at": "q = (1/7, 0, 0)", "equivalent_wavevectors": 2, "frequency_cm-1": 40, "speed_km_per_s": 5.8, "lifetime_ps": 15, "percent_of_heat": 2.3}], "heat_capacity_weighted_anharmonic_linewidth_percent_of_frequency": 4.9, "cubic_forces_at_classical_thermal_displacements_percent_of_harmonic": 27, "four_phonon_percent_of_heat_carrying_phonons_scattering": 15, "tunnelling_percent_of_conductivity": 11}, "structure": {"cell": {"a": 7.074, "b": 7.109, "c": 9.53}, "sites": [["Ni", "4e", 0, 0.25, 0.6192], ["Cr", "4a", 0, 0, 0], ["Ti", "4c", 0.25, 0.25, 0.25], ["S", "8h", 0, 0.0125, 0.2528], ["S", "8i", 0.2285, 0.25, -0.0047]], "relaxed_in": "r²SCAN", "starting_structure": "a calculated one, made by putting other elements into a structure from the Materials Project or the Crystallography Open Database and relaxing it with the learned potential PET-OMat"}, "ground_state": {"method": "r²SCAN", "program": "dft", "energy_above_hull_meV_per_atom": 4, "magnetic_order": "ferrimagnetic"}, "notes_on_the_results": {"notes": ["The conductivity would be 17% higher without four-phonon scattering, and unchanged in the relaxation-time approximation.", "Our own correction for the longest sound waves, which phono3py's mesh samples poorly, gives 16% of the conductivity.", "The grains' walls are taken to scatter every phonon. The conductivity in grains includes 0.36 W/(m K) of tunnelling, which was calculated again with the walls' scattering added to the modes' widths. The values by axis within one grain include tunnelling.", "Tunnelling isn't calculated again for the mean values without four-phonon scattering and with one isotope of each element, but is held at 0.36 W/(m K).", "By the fitted force constants, the lowest optical mode at Γ is 90 cm⁻¹, moving the atoms mostly along a, with 59% of its kinetic energy on Ti, 19% on S (11% on S2) and 18% on Ni; and the lowest mode of the waves that double the cell, at q = (0, 1/2, 1/2), is 68 cm⁻¹, with 43% of its kinetic energy on S (23% on S2 and 20% on S1), 32% on Ti, 13% on Cr and 12% on Ni. A mode can be low because its atoms are heavy, so these shares needn't show which atom is held most loosely.", "At 600 K its phonons are strongly damped. Heat then also shifts their frequencies, which is left out, and can change the value by a third or more.", "A separate calculation of its harmonic spectrum, by frozen waves, found no imaginary mode at its own wavevectors."]}, "run_times": {"this_property": ["Drawing of randomly displaced supercells: 2 s on 4 vCPUs (AMD EPYC).", "r²SCAN single point, 104 runs (spin-polarised): from 41 s (42 atoms, 24 k-points) to 5.2 min (70 atoms, 50 k-points) on 16 vCPUs, summing to 2.8 h.", "phono3py and FourPhonon, phonon Boltzmann transport with three-phonon scattering and randomly sampled four-phonon processes, after a fit of force constants to given forces (14 atoms, 490 three-phonon q-points): 3.7 min on 16 vCPUs (AMD EPYC).", "Together these used 45 vCPU-hours."]}}